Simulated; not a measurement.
{"material": "amorphous SiO₂/largely crystalline HfO₂ with an oxide layer of 50% Mg and 50% W", "family": "dipole layers between amorphous silica and largely crystalline hafnia", "design": {"dopant": "Mg", "codopant": "W", "share": 50}, "added_cations_1e14_per_cm2": {"Mg": 3.63, "W": 3.63}, "method": "Learned potentials made this structure. NEP89 quenched the two films, and PET-MAD relaxed them, and then, with every mass set to 25 u, melted the middle of the stack at 5000 K, held it at 3200 K for 4.5 ps, cooled it to 1400 K in 9 ps and then to 100 K, and relaxed it. r²SCAN at 500 eV (PAW, Γ point, dipole correction) then relaxed it for up to 12 steps, towards 0.12 eV/Å. Atoms tagged 0 stayed where the potentials put them, and those tagged 2 moved as one body. The undoped stacks' and crystalline oxides' values were calculated beforehand in the DFT code, with the same PAW files. A threshold shift is the vacuum step of a blank, which is the same stack with a layer of HfO₂, less this stack's.", "check_against_measurements": "This method missed its check: for six elements, differences between mean shifts were 0.32 V off, where 0.25 was allowed and predicting no change gives 0.44. That supports a large change's direction, and not its size. The other quantities are unchecked. No measured shift was compared for W.", "limits": "There is no silicon channel, gate metal or fixed charge, and the layer was put at the interface by hand. The potentials have no explicit long-range electrostatics. PET-MAD's energies favour large dipoles more than r²SCAN's do, so it probably exaggerates differences between layers. The slab's free faces can set its gap. The melt's height is fixed by an assumed volume for each oxide, which the added thickness mostly repeats.", "note": "This is one small glass. Its step scatters from glass to glass by 0.6 to 1.2 V, depending on the layer, so only the mean of many is a prediction. A state's shares are as the DFT code divides it among the atoms, and another division would give other shares.", "zero_of_the_shifts": "The blank only adds HfO₂ to HfO₂, which should shift nothing, yet its vacuum step lies 0.26 ± 0.05 V from that of the stack with no layer, for an unknown cause. So the zero of these shifts is unsure by about that much, and those from the blank were mostly more negative than the measured ones. This layer's mean shift is negative from the blank and positive from the stack with no layer, so the calculation doesn't show which way it moves a threshold.", "threshold_shift_of_all_cells_V": {"mean": -0.218, "standard_error": 0.084, "cells": 128, "mean_from_the_stack_with_no_layer": 0.047}, "r2SCAN": {"vacuum_step_hafnia_less_silica_eV": -1.349, "slab_gap_eV": 2.961, "highest_filled_state_shares": {"O": 0.93, "Si": 0.05, "Hf": 0.0, "Mg": 0.01, "W": 0.01}, "lowest_empty_state_shares": {"O": 0.41, "Si": 0.0, "Hf": 0.04, "Mg": 0.01, "W": 0.54}, "threshold_shift_V": -0.326, "largest_force_left_eV_per_angstrom": 0.109, "dopants": {"Mg": {"effective_coordination_number": 4.51, "oxygen_bond_angstrom": 2.009, "share_of_its_oxygens_on_Si": 0.47, "share_of_its_oxygens_on_Hf": 0.41}, "W": {"effective_coordination_number": 4.38, "oxygen_bond_angstrom": 1.831, "share_of_its_oxygens_on_Si": 0.18, "share_of_its_oxygens_on_Hf": 0.41}}, "Si_O_Si_bridges": 43, "oxygens_on_one_Si": 10, "O_O_bonds": 0}, "structure_from_the_learned_potentials": {"cell_angstrom": [10.5, 10.5, 30.0], "elements": "O O O Si O O O Si Si Si O O O O Si O O O O O O O O O O Si Si O O O Si Si O Si O O Si O O O Si Si Si O Si O O Si O O O O O O O O Si O Si O O Si Si O Si O Si Si O Si O O O Hf O O Hf O O Hf O O O Hf O O Hf Hf Hf O O Hf Hf O O O Hf Hf O O O O O O O Hf O Hf Hf Hf O O O O O O O Hf O O Hf O O Hf O Hf O O O Hf Hf O Hf O O O O O O O O Hf Hf O O O Mg O O W O O O O W Mg O Mg O O O O O O W O W Mg", "tags": "100111011010110110000010100110101110001000001010011100100010110000110111221221111112122221112211212222122111121212221111221121111111212112222121111111111111111111111111", "positions_angstrom": [[8.731, 9.69, 12.152], [8.244, 7.063, 5.398], [1.873, 1.411, 7.218], [2.167, 4.594, 11.031], [1.152, 3.561, 10.3], [2.24, 6.085, 10.371], [1.326, 9.439, 7.487], [6.886, 6.204, 10.995], [10.245, 2.925, 9.782], [7.905, 9.722, 8.694], [7.589, 2.26, 12.332], [9.821, 8.393, 6.676], [7.895, 7.406, 11.459], [3.486, 10.266, 16.508], [4.308, 3.884, 6.607], [1.65, 0.287, 11.98], [5.845, 3.031, 10.436], [9.495, 9.501, 9.023], [7.973, 9.884, 5.483], [5.726, 4.216, 5.883], [7.394, 2.097, 5.751], [3.8, 10.243, 7.712], [9.983, 1.232, 13.373], [7.485, 3.846, 7.8], [7.254, 5.84, 9.466], [7.238, 3.66, 6.187], [0.405, 1.994, 6.967], [2.06, 2.143, 13.714], [7.016, 4.87, 11.908], [1.698, 5.361, 7.954], [4.837, 7.947, 12.246], [2.68, 9.256, 8.334], [3.615, 3.946, 10.782], [2.056, 9.342, 11.387], [9.71, 1.839, 10.832], [7.784, 0.582, 7.813], [1.443, 4.853, 6.423], [3.001, 4.612, 5.912], [2.042, 4.911, 12.625], [8.394, 4.509, 5.408], [8.338, 4.94, 8.658], [3.43, 1.327, 7.607], [1.965, 6.646, 8.893], [0.536, 7.417, 8.95], [7.447, 9.06, 11.543], [4.382, 4.26, 8.211], [9.28, 4.223, 9.723], [0.031, 8.687, 8.079], [7.431, 8.528, 7.655], [2.261, 9.656, 9.827], [3.508, 8.729, 11.823], [6.058, 8.988, 12.429], [0.649, 3.451, 6.33], [0.347, 5.81, 5.62], [7.042, 9.623, 10.048], [4.195, 2.248, 6.52], [9.213, 5.822, 5.935], [9.158, 5.789, 7.562], [6.43, 3.342, 11.949], [9.852, 1.128, 6.087], [4.288, 7.138, 13.583], [1.053, 0.931, 13.315], [8.248, 0.815, 6.259], [3.086, 7.684, 8.274], [8.273, 8.459, 6.24], [10.147, 2.132, 8.362], [4.715, 6.577, 15.076], [4.463, 3.294, 9.576], [3.798, 1.894, 9.079], [9.209, 2.221, 12.324], [1.003, 8.264, 11.896], [5.371, 6.817, 11.18], [9.222, 1.018, 22.326], [5.298, 9.855, 23.027], [8.106, 2.989, 18.636], [4.024, 2.712, 24.224], [5.498, 6.176, 22.714], [0.162, 9.992, 20.298], [9.502, 7.914, 21.839], [3.889, 4.141, 20.097], [3.99, 7.348, 16.295], [10.096, 5.745, 20.65], [1.761, 1.97, 17.608], [2.918, 7.738, 23.97], [8.166, 9.057, 19.301], [1.13, 4.388, 22.531], [5.392, 2.642, 22.684], [7.852, 0.976, 23.862], [0.46, 6.385, 22.514], [1.934, 7.918, 14.874], [5.406, 2.714, 20.386], [1.038, 6.217, 19.117], [2.678, 4.391, 23.833], [3.479, 9.693, 24.419], [8.964, 3.785, 22.042], [7.19, 6.964, 21.648], [0.059, 2.586, 22.791], [4.329, 0.705, 20.224], [6.097, 8.124, 23.516], [6.946, 5.963, 24.211], [3.884, 4.296, 22.188], [6.412, 4.361, 22.307], [2.708, 7.533, 18.54], [8.812, 9.497, 23.824], [1.223, 8.333, 23.061], [10.493, 4.671, 14.219], [2.764, 10.159, 19.666], [3.621, 7.874, 20.296], [9.298, 3.87, 20.04], [8.073, 7.597, 23.385], [6.334, 6.661, 15.159], [9.22, 2.645, 24.344], [6.359, 9.171, 15.953], [1.547, 2.721, 24.396], [1.648, 6.147, 24.275], [1.202, 0.73, 22.856], [10.166, 7.692, 18.91], [8.48, 7.14, 20.11], [9.05, 4.412, 15.494], [1.142, 6.435, 16.929], [10.309, 9.826, 22.262], [3.951, 7.766, 22.312], [9.979, 0.732, 18.274], [6.182, 2.607, 18.279], [6.235, 0.032, 24.602], [8.469, 4.81, 17.312], [4.623, 6.117, 20.368], [2.867, 2.254, 20.179], [1.473, 10.493, 14.618], [2.483, 3.655, 17.133], [5.646, 3.354, 15.288], [10.475, 6.45, 13.574], [7.984, 4.289, 23.709], [0.979, 9.177, 17.28], [6.515, 0.914, 22.297], [1.894, 6.848, 20.893], [8.526, 8.084, 14.313], [6.745, 2.728, 24.192], [9.376, 6.022, 23.721], [3.901, 0.916, 22.348], [4.103, 6.004, 24.233], [1.27, 1.129, 19.435], [2.777, 1.112, 23.995], [2.329, 4.673, 18.913], [8.858, 9.242, 16.728], [4.317, 4.99, 15.102], [5.427, 10.482, 16.883], [1.614, 4.254, 15.409], [5.544, 0.726, 18.64], [9.665, 9.48, 18.312], [8.209, 6.788, 17.065], [5.448, 3.268, 13.264], [5.024, 9.402, 20.852], [4.396, 3.59, 18.082], [2.104, 7.892, 16.631], [9.673, 8.023, 12.647], [4.274, 0.343, 13.994], [1.83, 6.961, 13.11], [10.269, 4.609, 18.344], [6.597, 4.214, 16.803], [6.112, 1.754, 16.353], [3.711, 2.579, 15.6], [9.779, 3.674, 12.692], [7.893, 5.43, 19.343], [3.084, 0.809, 15.105], [0.19, 2.481, 20.556], [7.616, 7.944, 15.762], [2.999, 3.853, 13.972]]}, "structure_after_r2SCAN": {"cell_angstrom": [10.5, 10.5, 30.0], "elements": "O O O Si O O O Si Si Si O O O O Si O O O O O O O O O O Si Si O O O Si Si O Si O O Si O O O Si Si Si O Si O O Si O O O O O O O O Si O Si O O Si Si O Si O Si Si O Si O O O Hf O O Hf O O Hf O O O Hf O O Hf Hf Hf O O Hf Hf O O O Hf Hf O O O O O O O Hf O Hf Hf Hf O O O O O O O Hf O O Hf O O Hf O Hf O O O Hf Hf O Hf O O O O O O O O Hf Hf O O O Mg O O W O O O O W Mg O Mg O O O O O O W O W Mg", "tags": "100111011010110110000010100110101110001000001010011100100010110000110111221221111112122221112211212222122111121212221111221121111111212112222121111111111111111111111111", "positions_angstrom": [[8.846, 9.677, 12.102], [8.244, 7.063, 5.398], [1.873, 1.411, 7.218], [2.19, 4.582, 11.014], [1.172, 3.539, 10.298], [2.25, 6.074, 10.361], [1.326, 9.439, 7.487], [6.882, 6.253, 10.966], [10.247, 2.936, 9.777], [7.905, 9.722, 8.694], [7.589, 2.387, 12.401], [9.821, 8.393, 6.676], [7.938, 7.401, 11.45], [3.569, 10.259, 16.49], [4.308, 3.884, 6.607], [1.66, 0.345, 12.024], [5.874, 3.029, 10.398], [9.495, 9.501, 9.023], [7.973, 9.884, 5.483], [5.726, 4.216, 5.883], [7.394, 2.097, 5.751], [3.8, 10.243, 7.712], [9.966, 1.334, 13.37], [7.485, 3.846, 7.8], [7.258, 5.852, 9.452], [7.238, 3.66, 6.187], [0.405, 1.994, 6.967], [2.024, 2.231, 13.76], [6.928, 4.928, 11.897], [1.698, 5.361, 7.954], [4.908, 8.032, 12.227], [2.68, 9.256, 8.334], [3.643, 3.946, 10.768], [2.126, 9.427, 11.402], [9.648, 1.886, 10.829], [7.784, 0.582, 7.813], [1.443, 4.853, 6.423], [3.001, 4.612, 5.912], [2.112, 4.897, 12.609], [8.394, 4.509, 5.408], [8.338, 4.94, 8.658], [3.43, 1.327, 7.607], [1.965, 6.646, 8.893], [0.536, 7.417, 8.95], [7.535, 9.061, 11.546], [4.382, 4.26, 8.211], [9.308, 4.252, 9.711], [0.031, 8.687, 8.079], [7.431, 8.528, 7.655], [2.284, 9.702, 9.827], [3.607, 8.871, 11.831], [6.165, 9.012, 12.472], [0.649, 3.451, 6.33], [0.347, 5.81, 5.62], [7.067, 9.62, 10.063], [4.195, 2.248, 6.52], [9.213, 5.822, 5.935], [9.158, 5.789, 7.562], [6.388, 3.386, 11.923], [9.852, 1.128, 6.087], [4.355, 7.15, 13.526], [1.034, 1.011, 13.347], [8.248, 0.815, 6.259], [3.086, 7.684, 8.274], [8.273, 8.459, 6.24], [10.147, 2.132, 8.362], [4.868, 6.605, 15.016], [4.479, 3.287, 9.561], [3.798, 1.894, 9.079], [9.213, 2.335, 12.323], [1.128, 8.296, 11.9], [5.396, 6.936, 11.107], [9.456, 1.026, 22.248], [5.532, 9.863, 22.949], [8.318, 3.016, 18.566], [4.258, 2.72, 24.147], [5.731, 6.184, 22.637], [0.406, 10.027, 20.22], [9.734, 7.925, 21.766], [4.113, 4.155, 20.004], [4.152, 7.396, 16.221], [10.327, 5.75, 20.58], [1.975, 2.0, 17.448], [3.152, 7.746, 23.893], [8.374, 9.1, 19.319], [1.364, 4.396, 22.454], [5.625, 2.65, 22.606], [8.085, 0.984, 23.785], [0.694, 6.393, 22.436], [2.086, 8.077, 14.852], [5.632, 2.731, 20.289], [1.242, 6.251, 19.043], [2.911, 4.399, 23.756], [3.712, 9.701, 24.342], [9.198, 3.792, 21.965], [7.422, 6.958, 21.584], [0.293, 2.594, 22.714], [4.541, 0.726, 20.142], [6.331, 8.132, 23.438], [7.18, 5.971, 24.134], [4.118, 4.304, 22.111], [6.646, 4.369, 22.23], [2.92, 7.595, 18.473], [9.046, 9.505, 23.747], [1.457, 8.341, 22.984], [10.727, 4.696, 14.141], [2.979, 10.231, 19.535], [3.862, 7.862, 20.222], [9.535, 3.874, 19.962], [8.306, 7.605, 23.308], [6.483, 6.724, 15.044], [9.454, 2.653, 24.266], [6.521, 9.212, 15.926], [1.78, 2.729, 24.319], [1.882, 6.155, 24.198], [1.436, 0.738, 22.778], [10.35, 7.71, 18.844], [8.698, 7.153, 20.047], [9.334, 4.455, 15.47], [1.308, 6.557, 16.873], [10.543, 9.834, 22.185], [4.185, 7.774, 22.235], [10.15, 0.78, 18.22], [6.398, 2.607, 18.194], [6.469, 0.04, 24.524], [8.669, 4.827, 17.252], [4.862, 6.126, 20.282], [3.086, 2.296, 20.07], [1.411, 10.597, 14.676], [2.697, 3.727, 17.044], [5.791, 3.35, 15.227], [10.659, 6.497, 13.587], [8.218, 4.297, 23.632], [1.153, 9.272, 17.308], [6.749, 0.922, 22.22], [2.124, 6.861, 20.819], [8.707, 8.134, 14.299], [6.979, 2.736, 24.115], [9.61, 6.03, 23.644], [4.135, 0.924, 22.271], [4.336, 6.012, 24.156], [1.496, 1.161, 19.307], [3.011, 1.12, 23.917], [2.574, 4.74, 18.82], [9.002, 9.244, 16.731], [4.502, 5.015, 15.084], [5.523, 10.507, 16.802], [1.852, 4.372, 15.355], [5.75, 0.728, 18.557], [9.85, 9.522, 18.29], [8.295, 6.796, 17.03], [5.349, 3.278, 13.189], [5.221, 9.418, 20.768], [4.627, 3.61, 17.98], [2.29, 8.005, 16.603], [9.805, 8.033, 12.631], [4.143, 0.372, 13.966], [1.996, 7.037, 13.132], [10.497, 4.639, 18.271], [6.829, 4.179, 16.69], [6.234, 1.746, 16.26], [3.848, 2.598, 15.529], [9.826, 3.778, 12.631], [8.124, 5.435, 19.29], [3.048, 0.863, 15.165], [0.434, 2.495, 20.474], [7.766, 7.98, 15.728], [3.218, 3.838, 13.869]]}, "run_times": ["melt and quench of 2 cells with the learned potential PET-MAD, 64 runs (168 atoms): 2,163 to 6,279 s each on 4 vCPUs (AMD EPYC, Intel Xeon).", "r²SCAN relaxation, 128 runs (168 atoms): 108 to 1,215 s each on 16 vCPUs (AMD EPYC, Intel Xeon).", "HSE06 single point, 4 runs (168 atoms): 489 to 774 s each on 16 vCPUs (AMD EPYC)."]}